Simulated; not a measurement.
{"series": "Sc in elemental metals, on the host's site", "what_changes": "the host", "about": "These values are gathered from the members' own records, and the series may have further members that aren't given here. A pair of members is compared in the methods that have both. The methods disagree on it if two put it in opposite orders, each by more than any stated margin, and it's otherwise too close to tell if one is within that margin. Signs are counted likewise. A percentage is null where the mean size is within the margin. Agreement between methods doesn't show that they're right.", "quantities": [{"quantity": "the solution energy from the guest's element, with the replaced atom going to its own pure element, in eV", "methods_and_checks": [{"for": ["Ti", "Cu", "Zr", "Nb", "Mo", "Ru", "Rh", "Ag", "Hf", "Ta", "W", "β-W", "Re", "Os", "Ir", "Au"], "about": "Calculated in the DFT code at 0 K, at r²SCAN's structures, which began from a learned potential's search. The other methods are single points. These solution energies haven't been checked against measurements."}, {"for": ["V", "Co", "fcc Co", "Ni", "Pd", "Pt"], "about": "The other methods are single points. These solution energies haven't been checked against measurements."}], "members": [{"member": "Ti", "r²SCAN": 0.25, "PBEsol": 0.25, "RPBE": 0.25, "optB86b-vdW": 0.23}, {"member": "V"}, {"member": "Co"}, {"member": "fcc Co"}, {"member": "Ni"}, {"member": "Cu", "r²SCAN": -0.18, "PBEsol": -0.19, "RPBE": -0.22, "optB86b-vdW": -0.31}, {"member": "Zr", "r²SCAN": -0.16, "PBEsol": -0.14, "RPBE": -0.13, "optB86b-vdW": -0.15}, {"member": "Nb", "r²SCAN": 0.6, "PBEsol": 0.61, "RPBE": 0.61, "optB86b-vdW": 0.56}, {"member": "Mo", "r²SCAN": -0.1, "PBEsol": -0.17, "RPBE": -0.04, "optB86b-vdW": -0.23}, {"member": "Ru", "r²SCAN": -0.39, "PBEsol": -0.24, "RPBE": -0.25, "optB86b-vdW": -0.38}, {"member": "Rh", "r²SCAN": -2.31, "PBEsol": -2.0, "RPBE": -2.03, "optB86b-vdW": -2.17}, {"member": "Pd"}, {"member": "Ag", "r²SCAN": -0.53, "PBEsol": -1.01, "RPBE": -0.48, "optB86b-vdW": -0.8}, {"member": "Hf", "r²SCAN": -0.1, "PBEsol": -0.1, "RPBE": -0.09, "optB86b-vdW": -0.12}, {"member": "Ta", "r²SCAN": 0.9, "PBEsol": 0.88, "RPBE": 0.87, "optB86b-vdW": 0.83}, {"member": "W", "r²SCAN": 0.23, "PBEsol": 0.05, "RPBE": 0.23, "optB86b-vdW": -0.03}, {"member": "β-W", "r²SCAN": 0.66, "PBEsol": 0.59, "RPBE": 0.67, "optB86b-vdW": 0.5}, {"member": "Re", "r²SCAN": 1.16, "PBEsol": 1.2, "RPBE": 1.19, "optB86b-vdW": 1.05}, {"member": "Os", "r²SCAN": -0.11, "PBEsol": 0.01, "RPBE": 0.03, "optB86b-vdW": -0.19}, {"member": "Ir", "r²SCAN": -2.45, "PBEsol": -2.27, "RPBE": -2.2, "optB86b-vdW": -2.4}, {"member": "Pt"}, {"member": "Au", "r²SCAN": -2.54, "PBEsol": -2.67, "RPBE": -2.31, "optB86b-vdW": -2.58}]}, {"quantity": "the migration barrier of the guest and a vacancy as a pair, along the easiest direction, in eV", "methods_and_checks": [{"for": ["Ti", "Cu", "Zr", "Nb", "Mo", "Ru", "Rh", "Ag", "Hf", "Ta", "W", "β-W", "Re", "Os", "Ir", "Au"], "about": "Calculated in the DFT code at 0 K, at r²SCAN's structures, which began from a learned potential's search. The other methods are single points. In metals, solutes' activation energies by vacancies were on average 6% off the measured ones, and their differences 74%. That misses our mark for the differences."}, {"for": ["V", "Co", "fcc Co", "Ni", "Pd", "Pt"], "about": "The other methods are single points. In metals, solutes' activation energies by vacancies were on average 6% off the measured ones, and their differences 74%. That misses our mark for the differences."}], "members": [{"member": "Ti", "note": "Its own record lists a doubt.", "r²SCAN": 0.55, "PBEsol": 0.57, "RPBE": 0.61, "optB86b-vdW": 0.57}, {"member": "V"}, {"member": "Co"}, {"member": "fcc Co"}, {"member": "Ni"}, {"member": "Cu", "r²SCAN": 0.73, "PBEsol": 0.75, "RPBE": 0.59, "optB86b-vdW": 0.65}, {"member": "Zr", "r²SCAN": 0.75, "PBEsol": 0.6, "RPBE": 0.67, "optB86b-vdW": 0.62}, {"member": "Nb", "r²SCAN": 0.67, "PBEsol": 0.69, "RPBE": 0.64, "optB86b-vdW": 0.67}, {"member": "Mo", "r²SCAN": 1.41, "PBEsol": 1.3, "RPBE": 1.26, "optB86b-vdW": 1.25}, {"member": "Ru", "r²SCAN": 2.25, "PBEsol": 2.33, "RPBE": 2.07, "optB86b-vdW": 2.2}, {"member": "Rh", "r²SCAN": 1.79, "PBEsol": 1.98, "RPBE": 1.64, "optB86b-vdW": 1.81}, {"member": "Pd"}, {"member": "Ag", "r²SCAN": 0.59, "PBEsol": 0.69, "RPBE": 0.59, "optB86b-vdW": 0.64}, {"member": "Hf", "r²SCAN": 1.09, "PBEsol": 0.95, "RPBE": 0.99, "optB86b-vdW": 0.96}, {"member": "Ta", "r²SCAN": 0.82, "PBEsol": 0.86, "RPBE": 0.75, "optB86b-vdW": 0.83}, {"member": "W", "r²SCAN": 1.89, "PBEsol": 1.77, "RPBE": 1.68, "optB86b-vdW": 1.73}, {"member": "β-W", "r²SCAN": 3.63, "PBEsol": 3.49, "RPBE": 3.45, "optB86b-vdW": 3.42}, {"member": "Re", "r²SCAN": 1.65, "PBEsol": 1.74, "RPBE": 1.57, "optB86b-vdW": 1.67}, {"member": "Os", "r²SCAN": 3.14, "PBEsol": 3.18, "RPBE": 2.91, "optB86b-vdW": 3.01}, {"member": "Ir", "r²SCAN": 2.51, "PBEsol": 2.65, "RPBE": 2.32, "optB86b-vdW": 2.44}, {"member": "Pt"}, {"member": "Au", "r²SCAN": 0.92, "PBEsol": 0.95, "RPBE": 0.88, "optB86b-vdW": 0.96}]}, {"quantity": "the activation energy with equilibrium vacancies, in eV", "methods_and_checks": [{"for": ["Ti", "Cu", "Zr", "Nb", "Mo", "Ru", "Rh", "Ag", "Hf", "Ta", "W", "β-W", "Re", "Os", "Ir", "Au"], "about": "Calculated in the DFT code at 0 K, at r²SCAN's structures, which began from a learned potential's search. The other methods are single points. In metals, solutes' activation energies by vacancies were on average 6% off the measured ones, and their differences 74%. That misses our mark for the differences."}, {"for": ["V", "Co", "fcc Co", "Ni", "Pd", "Pt"], "about": "The other methods are single points. In metals, solutes' activation energies by vacancies were on average 6% off the measured ones, and their differences 74%. That misses our mark for the differences."}], "members": [{"member": "Ti", "note": "Its own record lists a doubt.", "r²SCAN": 2.72, "PBEsol": 2.63, "RPBE": 2.55, "optB86b-vdW": 2.6}, {"member": "V"}, {"member": "Co"}, {"member": "fcc Co"}, {"member": "Ni"}, {"member": "Cu", "r²SCAN": 1.61, "PBEsol": 1.71, "RPBE": 1.36, "optB86b-vdW": 1.56}, {"member": "Zr", "r²SCAN": 3.05, "PBEsol": 2.78, "RPBE": 2.73, "optB86b-vdW": 2.8}, {"member": "Nb", "r²SCAN": 2.96, "PBEsol": 3.03, "RPBE": 2.77, "optB86b-vdW": 2.98}, {"member": "Mo", "r²SCAN": 4.42, "PBEsol": 4.22, "RPBE": 3.95, "optB86b-vdW": 4.08}, {"member": "Ru", "r²SCAN": 4.7, "PBEsol": 4.98, "RPBE": 4.34, "optB86b-vdW": 4.76}, {"member": "Rh", "r²SCAN": 3.52, "PBEsol": 3.98, "RPBE": 3.25, "optB86b-vdW": 3.71}, {"member": "Pd"}, {"member": "Ag", "r²SCAN": 1.42, "PBEsol": 1.74, "RPBE": 1.2, "optB86b-vdW": 1.59}, {"member": "Hf", "r²SCAN": 3.6, "PBEsol": 3.3, "RPBE": 3.23, "optB86b-vdW": 3.28}, {"member": "Ta", "r²SCAN": 3.42, "PBEsol": 3.54, "RPBE": 3.16, "optB86b-vdW": 3.46}, {"member": "W", "r²SCAN": 5.4, "PBEsol": 5.15, "RPBE": 4.84, "optB86b-vdW": 4.99}, {"member": "β-W", "r²SCAN": 6.67, "PBEsol": 6.55, "RPBE": 6.22, "optB86b-vdW": 6.38}, {"member": "Re", "r²SCAN": 4.36, "PBEsol": 4.68, "RPBE": 4.19, "optB86b-vdW": 4.51}, {"member": "Os", "r²SCAN": 6.02, "PBEsol": 6.27, "RPBE": 5.61, "optB86b-vdW": 5.98}, {"member": "Ir", "r²SCAN": 4.18, "PBEsol": 4.55, "RPBE": 3.81, "optB86b-vdW": 4.24}, {"member": "Pt"}, {"member": "Au", "r²SCAN": 1.31, "PBEsol": 1.61, "RPBE": 1.13, "optB86b-vdW": 1.55}]}, {"quantity": "the binding energy of the lowest pair of the guest and a vacancy, positive where they attract, in eV", "methods_and_checks": [{"for": ["Ti", "Cu", "Zr", "Nb", "Mo", "Ru", "Rh", "Ag", "Hf", "Ta", "W", "β-W", "Re", "Os", "Ir", "Au"], "about": "Calculated in the DFT code at 0 K, at r²SCAN's structures, which began from a learned potential's search. The other methods are single points. In metals, solutes' activation energies by vacancies were on average 6% off the measured ones, and their differences 74%. That misses our mark for the differences."}, {"for": ["V", "Co", "fcc Co", "Ni", "Pd", "Pt"], "about": "The other methods are single points. In metals, solutes' activation energies by vacancies were on average 6% off the measured ones, and their differences 74%. That misses our mark for the differences."}], "members": [{"member": "Ti", "note": "Its own record lists a doubt.", "r²SCAN": 0.17, "PBEsol": 0.16, "RPBE": 0.14, "optB86b-vdW": 0.15}, {"member": "V"}, {"member": "Co"}, {"member": "fcc Co"}, {"member": "Ni"}, {"member": "Cu", "r²SCAN": 0.28, "PBEsol": 0.28, "RPBE": 0.2, "optB86b-vdW": 0.23}, {"member": "Zr", "r²SCAN": -0.01, "PBEsol": -0.01, "RPBE": 0.0, "optB86b-vdW": -0.01}, {"member": "Nb", "r²SCAN": 0.5, "PBEsol": 0.51, "RPBE": 0.48, "optB86b-vdW": 0.49}, {"member": "Mo", "r²SCAN": 0.1, "PBEsol": 0.06, "RPBE": 0.11, "optB86b-vdW": 0.06}, {"member": "Ru", "r²SCAN": 0.37, "PBEsol": 0.4, "RPBE": 0.37, "optB86b-vdW": 0.37}, {"member": "Rh", "r²SCAN": 0.12, "PBEsol": 0.16, "RPBE": 0.15, "optB86b-vdW": 0.14}, {"member": "Pd"}, {"member": "Ag", "r²SCAN": 0.02, "PBEsol": -0.05, "RPBE": 0.03, "optB86b-vdW": -0.01}, {"member": "Hf", "r²SCAN": 0.01, "PBEsol": 0.0, "RPBE": 0.01, "optB86b-vdW": 0.0}, {"member": "Ta", "r²SCAN": 0.57, "PBEsol": 0.59, "RPBE": 0.54, "optB86b-vdW": 0.56}, {"member": "W", "r²SCAN": 0.1, "PBEsol": 0.04, "RPBE": 0.09, "optB86b-vdW": 0.02}, {"member": "β-W", "r²SCAN": 0.73, "PBEsol": 0.7, "RPBE": 0.7, "optB86b-vdW": 0.65}, {"member": "Re", "r²SCAN": 0.54, "PBEsol": 0.55, "RPBE": 0.51, "optB86b-vdW": 0.5}, {"member": "Os", "r²SCAN": 0.39, "PBEsol": 0.38, "RPBE": 0.37, "optB86b-vdW": 0.34}, {"member": "Ir", "r²SCAN": -0.01, "PBEsol": -0.07, "RPBE": -0.01, "optB86b-vdW": -0.04}, {"member": "Pt"}, {"member": "Au", "r²SCAN": 0.03, "PBEsol": 0.0, "RPBE": 0.03, "optB86b-vdW": 0.02}]}]}